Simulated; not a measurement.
{"formula": "VCrPt3", "space_group": "C2/c", "property": "orbital make-up of the electronic states", "method": {"name": "r²SCAN, with Löwdin's projections of the states", "program": "our DFT code", "known_error": "In our tests on 61 crystals, our DFT code and VASP agreed within 0.05 eV on a centre and 1 point on a share nine times in ten, but another choice of orbitals often changes a share by 10 to 60% of itself, and typically moves a centre by 0.1 eV, or by 0.3 for an early metal's d and 0.7 for a metal's p."}, "notes": ["Our DFT code projects the states on free atoms' orbitals, made orthogonal by Löwdin's method, and our own script averages over energy, so counts and shares are approximate.", "A shell's centre is the mean energy of the middle 80% of its filled states, over all its element's atoms, and its marks are the means around their 10% and 90% points. Its count includes its share of the bonds, so a formally empty shell has one too.", "Energies are from the Fermi level, and states are counted down to −12 eV, or −17 for V 3d and Cr 3d. A shell may have gaps between its marks, so its centre is a mean and needn't be a level. Weight in a distant band can pull a mark far out, and the centre too.", "Densities of states are of both spins, and are converged to about 5%, except beside narrow peaks and in dips. Those at the Fermi level are averaged over about 0.1 eV, so beside a steep edge they take in its tail.", "The rest of the states lies in shells that aren't named, such as most elements' outer s, or in no orbital, as between the atoms. Most metals' empty p shells aren't projected on, so their neighbours' counts and shares take in part of that weight.", "These states are calculated without spin–orbit coupling, which would split Pt 5d.", "The remaining notes are on the crystal's structure and ground state.", "r²SCAN puts the magnetic metals Cr, Fe and Co too low in energy beside many of their compounds, so one that has been made can seem unstable, most of all where that element is among its competing phases.", "r²SCAN can give a metal moments that are too large, or that the real one lacks, and can choose the wrong order."], "caution": "The crystal's structure or ground state is in some doubt; see the notes after the results.", "structure": {"cell": {"a": 4.708, "b": 13.919, "c": 4.698, "beta": 108.73}, "sites": [["V", "4e", 0, 0.1454, 0.25], ["Cr", "4e", 0, 0.3518, 0.25], ["Pt", "4e", 0, 0.5549, 0.25], ["Pt", "4e", 0, 0.7494, 0.25], ["Pt", "4e", 0, 0.9455, 0.25]], "relaxed_in": "r²SCAN", "starting_structure": "a calculated one from the Alexandria database"}, "values": {"filled_shells": {"V 3d": {"electrons_per_atom": 3.8, "centre_eV": -1.92, "lower_mark_eV": -5.3, "upper_mark_eV": -0.3}, "Cr 3d": {"electrons_per_atom": 5.0, "centre_eV": -2.02, "lower_mark_eV": -5.1, "upper_mark_eV": -0.5}, "Pt 5d": {"electrons_per_atom": 8.9, "centre_eV": -3.86, "lower_mark_eV": -6.0, "upper_mark_eV": -1.4}}, "states_at_the_fermi_level_per_eV_per_atom": 0.72, "mean_states_per_eV_per_atom_in_ranges_from_the_fermi_level": {"−1.5 to 0 eV": 1.02, "−0.3 to 0 eV": 0.8, "0 to 0.3 eV": 0.71, "0 to 1.5 eV": 0.64}, "shares_at_the_fermi_level_percent": {"Pt 5d": 34, "V 3d": 30, "Cr 3d": 24, "the rest": 12}, "states_at_the_fermi_level_per_eV_per_atom_of_its_element": {"V 3d": 1.07, "Cr 3d": 0.88, "Pt 5d": 0.41}}, "ground_state": {"method": "r²SCAN", "program": "our DFT code", "energy_above_hull_meV_per_atom": 60, "magnetic_order": "antiferromagnetic"}, "notes_on_the_results": {"notes": ["Within 1.5 eV of the Fermi level the density of states, per eV and atom and averaged over about 0.1 eV, is highest (1.25) at the lower end of that range. Within 1.5 eV of the Fermi level it is lowest (0.41) at the upper end of that range.", "The remaining notes are on the crystal's structure and ground state.", "In its magnetic order, a distortion shifts atoms by up to 0.01 Å, which is averaged out in the structure that is given."]}, "run_times": {"this_property": ["Our DFT code, r²SCAN single point with density of states (20 atoms, 175 k-points, 1,080-point k-mesh for the density of states, spin-polarised): 7.0 min on 16 vCPUs (Intel Xeon)."]}}